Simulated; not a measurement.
{"formula": "SrTi4(PO4)6", "space_group": "R-3", "property": "electronic permittivity and Born charges", "method": {"name": "HSE06 perturbation theory, with the ions held, on the structure from r²SCAN", "program": "dft", "known_error": "In our tests of HSE06 on 19 crystals without moments, the electronic permittivity was typically 2% from the measured one, and at worst 35% too low."}, "notes": ["The indices and the reflectance, at normal incidence, hold well below the gap and above the vibrations, and the polarisability is by Clausius and Mossotti's relation. A single permittivity is a mean over directions, and the single index and the reflectance follow from the mean electronic permittivity. The principal indices are listed lowest first, and the birefringence is their spread.", "Tensors have x along a and y in the plane of a and b, and a Born tensor is that of the atom at its site's listed position, with a row for each direction of the field. An element's sites are numbered in the structure's order.", "The structure's stability wasn't tested in HSE06.", "The remaining notes are on the crystal's structure and ground state.", "In a wide-gap oxide of Ti, V, Nb, Ta, Mo or W, the gap in r²SCAN is typically 0 to 15% below the measured edge of absorption, by our tests."], "structure": {"cell": {"a": 8.326, "c": 22.677}, "sites": [["Sr", "3a", 0, 0, 0], ["Ti", "6c", 0, 0, 0.1492], ["Ti", "6c", 0, 0, 0.3547], ["P", "18f", 0.0029, 0.2856, 0.7482], ["O", "18f", 0.0138, 0.1886, 0.0908], ["O", "18f", 0.0144, 0.8188, 0.1942], ["O", "18f", 0.0711, 0.2177, 0.4003], ["O", "18f", 0.0764, 0.2186, 0.6976]], "relaxed_in": "r²SCAN", "starting_structure": "a calculated one from the Materials Project"}, "values": {"electronic_permittivity": 3.27, "refractive_index": 1.81, "principal_refractive_indices": [1.803, 1.803, 1.816], "birefringence": 0.013, "reflectance_below_the_gap": 0.083, "electronic_polarisability_Å3_per_formula_unit": 46.6, "electronic_permittivity_tensor": [[3.25, 0, 0], [0, 3.25, 0], [0, 0, 3.3]], "born_charges_e": [{"site": "Sr", "mean": 2.67, "tensor": [[2.4, -0.07, 0], [0.07, 2.4, 0], [0, 0, 3.2]]}, {"site": "Ti1", "mean": 5.86, "tensor": [[5.6, -0.25, 0], [0.25, 5.6, 0], [0, 0, 6.37]]}, {"site": "Ti2", "mean": 5.77, "tensor": [[5.93, -0.68, 0], [0.68, 5.93, 0], [0, 0, 5.44]]}, {"site": "P", "mean": 4.64, "tensor": [[4.74, 0.19, 0.81], [-0.88, 4.7, -0.28], [0.81, 0.66, 4.47]]}, {"site": "O1", "mean": -2.31, "tensor": [[-2.19, 1.18, -0.44], [1.2, -2.59, 0.76], [-0.66, 1.02, -2.14]]}, {"site": "O2", "mean": -2.23, "tensor": [[-1.52, 0.8, -0.95], [0.88, -2.49, 1.57], [-0.85, 1.28, -2.69]]}, {"site": "O3", "mean": -2.32, "tensor": [[-1.48, 0.87, 0.45], [1.09, -3.78, -1.37], [0.66, -1.39, -1.71]]}, {"site": "O4", "mean": -2.09, "tensor": [[-1.58, 0.47, 0.57], [0.58, -2.3, -1.05], [0.61, -1.09, -2.4]]}]}, "ground_state": {"method": "r²SCAN", "program": "dft", "energy_above_hull_meV_per_atom": 0, "magnetic_order": "none"}, "run_times": {"this_property": ["HSE06 single point (35 atoms, 9 k-points): 54 s on 16 vCPUs (Intel Xeon).", "HSE06 DFPT permittivity and Born charges with their ground state (35 atoms, 9 k-points): 9.5 min on 16 vCPUs (AMD EPYC).", "Together these used 2.8 vCPU-hours."]}}